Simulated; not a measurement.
{"formula": "LaScMn2Si2C", "space_group": "Cm", "property": "relaxed structure and formation energy", "method": {"name": "r²SCAN", "program": "dft", "known_error": "On magnetic metals in our tests, it missed measured formation enthalpies by 0.08 eV per atom and volumes by 2% on average. Its competing phases and elements may have used any of our builds. Put on one zero, their energies agreed within 0.13 meV per atom in nine of ten, but about one magnetic run in fifty ended in another state."}, "notes": ["A learned potential took the relaxation's first steps, and DFT finished it. No distortion of lower symmetry was looked for, except any that an order of spins or orbitals brings, so the crystal may be unstable against one.", "The hull is built from a list of measured and predicted phases of these elements, in the same method. Most of those were relaxed by a learned potential and then loosely by DFT, which in a few left the potential's cell as it was.", "In our tests the cohesive energies of 22 transition metals missed by 0.4 eV per atom on average, and a compound carries its elements' errors in proportion.", "The states at the Fermi level are averaged over about 0.1 eV.", "A label such as Mn1 counts that element's sites, in the structure's order.", "Our list of phases has no other structure of this formula, so none was compared.", "r²SCAN can give a metal moments that are too large, or that the real one lacks, and can choose the wrong order."], "values": {"formation_energy_eV_per_atom": -0.524, "energy_above_hull_meV_per_atom": 110, "cohesive_energy_eV_per_atom": 5.0, "band_gap_eV": 0.0, "states_at_fermi_level_per_eV_per_atom": 0.37, "unenhanced_sommerfeld_coefficient_mJ_per_K2_per_mol_of_atoms": 0.87, "density_g_per_cm3": 5.11, "volume_Å3_per_atom": 16.8, "magnetic_order": "ferrimagnetic", "kind_of_order_is_decided_in_this_method": true, "net_moment_μB_per_formula_unit": 0.05, "dimensions_of_bonding": 3, "is_polar": true, "nearest_neighbours_Å": {"Mn–C": 1.9, "Mn–Si": 2.41, "Sc–C": 2.45, "Si–Si": 2.46, "La–C": 2.72}, "neighbours": {"La": "2 C at 2.72 Å (92° apart), 5 Si (1 at 3.06, 2 at 3.07 and 2 at 3.13 Å), 6 Mn at 3.16 to 3.37 Å and 3 Sc (1 at 3.34 and 2 at 3.73 Å)", "Sc": "2 C at 2.45 Å (107° apart), 5 Si (2 at 3.05, 2 at 3.06 and 1 at 3.15 Å), 6 Mn at 3.05 to 3.49 Å and 3 La (1 at 3.34 and 2 at 3.73 Å)", "Mn1": "1 C at 1.91 Å, 3 Si (1 at 2.41 and 2 at 2.47 Å), 2 Mn at 2.83 Å, 2 Sc at 3.05 Å and 3 La (2 at 3.28 and 1 at 3.33 Å)", "Mn2": "1 C at 1.90 Å, 3 Si (2 at 2.41 and 1 at 2.53 Å), 2 Mn at 2.83 Å, 3 La (2 at 3.16 and 1 at 3.37 Å) and 3 Sc (1 at 3.22 and 2 at 3.30 Å)", "Si1": "3 Mn at 2.41 Å, 1 Si at 2.46 Å, 3 Sc (2 at 3.06 and 1 at 3.15 Å) and 2 La at 3.07 Å", "Si2": "1 Si at 2.46 Å, 3 Mn (2 at 2.47 and 1 at 2.53 Å), 2 Sc at 3.05 Å and 3 La (1 at 3.06 and 2 at 3.13 Å)", "C": "2 Mn at 1.90 and 1.91 Å (170° apart), 2 Sc at 2.45 Å and 2 La at 2.72 Å [CMn₂Sc₂La₂ octahedron, angles 80 to 107°]"}, "shortest_distances_of_other_pairs_Å": {"La–La": 3.92, "Sc–Sc": 3.92}, "lowest_mixture_of_other_formulas": [{"formula": "LaMn2Si2", "space_group": "I4/mmm", "share_of_atoms": 0.604, "formation_energy_eV_per_atom": -0.631, "structure_is_from": "the Materials Project"}, {"formula": "Sc3MnC4", "space_group": "Immm", "share_of_atoms": 0.264, "formation_energy_eV_per_atom": -0.554, "structure_is_by_analogy": true}, {"formula": "La2Sc2Si2C", "space_group": "I4/mmm", "share_of_atoms": 0.077, "formation_energy_eV_per_atom": -0.846, "structure_is_by_analogy": true}, {"formula": "Sc2MnSi2", "space_group": "C2/m", "share_of_atoms": 0.055, "formation_energy_eV_per_atom": -0.754, "structure_is_by_analogy": true}], "energy_above_that_mixture_meV_per_atom": 110}, "structure": {"cell": {"a": 10.971, "b": 3.922, "c": 7.045, "beta": 129.14}, "sites": [["La", "2a", 0, 0, 0], ["Sc", "2a", 0.1304, 0, 0.5757], ["Mn", "2a", 0.3712, 0, 0.2131], ["Mn", "2a", 0.7756, 0, 0.3845], ["Si", "2a", 0.4296, 0, 0.6056], ["Si", "2a", 0.709, 0, 0.9697], ["C", "2a", 0.5825, 0, 0.3293]], "relaxed_in": "r²SCAN", "before_relaxation": {"source": "a calculated one from the Open Quantum Materials Database", "space_group": "Cm", "cell": {"a": 10.796, "b": 3.887, "c": 6.949, "beta": 129.68}, "sites": [["La", "2a", 0, 0, 0], ["Sc", "2a", 0.129, 0, 0.5856], ["Mn", "2a", 0.3736, 0, 0.2164], ["Mn", "2a", 0.7746, 0, 0.3937], ["Si", "2a", 0.4174, 0, 0.5883], ["Si", "2a", 0.7183, 0, 0.9999], ["C", "2a", 0.5843, 0, 0.335]]}}, "notes_on_the_results": {"notes": ["The formation energy is relative to double hcp La, hcp Sc (ferromagnetic in r²SCAN, unlike the real metal; the moments lower that metal by about 40 meV per Sc atom), antiferromagnetic δ-Mn (lower in r²SCAN than its usual form), diamond Si and graphite."]}, "run_times": {"relaxation_and_ground_state": ["The learned potential PET-OMat, first guess at the structure, which DFT may not use (7 atoms): 15 s on 4 vCPUs (AMD EPYC).", "r²SCAN single point, 15 runs (7 atoms): from 11 s (288 k-points, light settings) to 43 s (288 k-points, spin-polarised, light settings) on 4 vCPUs (AMD EPYC), summing to 6.0 min.", "r²SCAN single point, 21 runs (spin-polarised): from 12 s to 23 s (both of those: 14 atoms, 144 k-points, light settings) on 16 vCPUs (AMD EPYC), summing to 6.3 min.", "r²SCAN relaxation, 6 runs (spin-polarised): from 29 s (7 atoms, 360 k-points, 7 steps) to 47 s (14 atoms, 180 k-points, 7 steps) on 16 vCPUs (AMD EPYC), summing to 3.7 min.", "r²SCAN single point with band energies (7 atoms, 756 k-points, bands at 482 k-points, spin-polarised): 34 s on 16 vCPUs (AMD EPYC).", "Together these used 3.2 vCPU-hours."]}}